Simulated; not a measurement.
{"formula": "BaAl2Ge2", "space_group": "Pnma", "property": "Seebeck coefficient against doping and temperature", "of": {"carriers": "holes"}, "method": {"name": "Boltzmann equation at a constant relaxation time, on r²SCAN's bands with spin–orbit coupling", "program": "The DFT code and BoltzTraP2 26.3.1", "known_error": "In our tests on six undoped semimetals at 300 K, it had the wrong sign in four, and missed the measured coefficients by 9 to 177 μV/K. In later tests with the DFT code on ScAs and WSi₂, whose bands overlap by over 1 eV, it had the right signs, and missed their small coefficients by up to 7 μV/K. Our only test on a doped crystal whose bands overlap by over 0.1 eV in r²SCAN was Cu₃SbSe₄, which is really a semiconductor, and there it missed measured coefficients by up to 340 μV/K. Our checks add no k-points between the lines that a note describes, so a value can occasionally be off by several times what they show, above all where many bands cross near an edge, as in a supercell."}, "notes": ["Each mass is that of one parabolic band with as many holes and the same conductivity or Seebeck coefficient. Those are of the holes alone, and count the undoped crystal's own among them.", "The values without an axis are for grains of all orientations side by side.", "While one sign of carrier conducts, the coefficient depends on how the relaxation time changes with energy, and not on its length. The second set of values has scattering in proportion to the density of states, which in doped crystals missed measurements by more, nearly always falling short, and sometimes had the wrong sign. Among undoped semimetals it had the measured sign in CoSi, NbP, NbAs, TaAs and ScAs, but on r²SCAN's bands not in Fe₂VAl.", "The highest power factor is sought among the dopings of 10¹⁷ to 10²¹ per cm³ that give the coefficient the carriers' own sign, and leave the Fermi level within 0.5 eV of the overlap.", "Doping only moves the Fermi level in the static crystal's bands, which is crude at 10²¹ per cm³. Phonon drag and polarons are left out, and whether the crystal can be so doped or so heated isn't calculated."], "caution": "Some of these results are doubtful; see the notes after them.", "values": {"net_doping_per_cm3": [1e+18, 1e+19, 1e+20, 1e+21], "seebeck_coefficient_microvolt_per_K": {"300 K": [-6, -3, 14, 28], "600 K": [-25, -22, 12, 55], "900 K": [-29, -27, 4, 77]}, "seebeck_coefficient_with_scattering_by_density_of_states_microvolt_per_K": {"300 K": [-33, -31, -16, 19], "600 K": [-51, -50, -31, 29], "900 K": [-56, -55, -41, 31]}, "seebeck_coefficient_by_axis_microvolt_per_K": {"a": {"300 K": [-1, 1, 25, null], "600 K": [23, 25, 52, null], "900 K": [51, 53, 73, null]}, "b": {"300 K": [-16, -14, -9, null], "600 K": [-63, -60, -34, null], "900 K": [-82, -80, null, null]}, "c": {"300 K": [null, null, null, null], "600 K": [null, null, null, null], "900 K": [null, null, null, null]}}, "conductivity_over_relaxation_time_1e18_per_ohm_m_s": {"300 K": [10, 10, 11, null], "600 K": [13, 13, 13, null], "900 K": [18, 18, null, null]}, "conductivity_over_relaxation_time_by_axis_1e18_per_ohm_m_s": {"a": {"300 K": [8.8, 8.8, 9.3, null], "600 K": [11, 11, 12, null], "900 K": [13, 13, 14, null]}, "b": {"300 K": [19, 19, 18, null], "600 K": [24, 24, 21, null], "900 K": [32, 31, 28, null]}, "c": {"300 K": [null, null, null, null], "600 K": [null, null, null, null], "900 K": [null, null, null, null]}}, "undoped_seebeck_coefficient_microvolt_per_K": {"300 K": -7, "600 K": -25, "900 K": -30}, "undoped_seebeck_coefficient_with_scattering_by_density_of_states_microvolt_per_K": {"300 K": -33, "600 K": -52, "900 K": -57}, "undoped_seebeck_coefficient_by_axis_microvolt_per_K": {"a": {"300 K": -2, "600 K": 22, "900 K": 50}, "b": {"300 K": -16, "600 K": -63, "900 K": -82}, "c": {"300 K": null, "600 K": null, "900 K": null}}, "undoped_conductivity_over_relaxation_time_1e18_per_ohm_m_s": {"300 K": 10, "600 K": 13, "900 K": 18}, "undoped_conductivity_over_relaxation_time_by_axis_1e18_per_ohm_m_s": {"a": {"300 K": 8.8, "600 K": 11, "900 K": 13}, "b": {"300 K": 19, "600 K": 24, "900 K": 32}, "c": {"300 K": null, "600 K": null, "900 K": null}}, "undoped_carriers_of_each_sign_per_cm3": {"300 K": 5.6e+19, "600 K": 9.1e+19, "900 K": 1.4e+20}, "fermi_level_below_the_valence_band_top_eV": {"300 K": [0.05, 0.05, 0.09, 0.35], "600 K": [0.04, 0.04, 0.08, 0.34], "900 K": [0.03, 0.04, 0.07, 0.33]}, "conductivity_mass_in_electron_masses": {"300 K": [0.37, 0.37, 0.44, null], "600 K": [0.5, 0.51, 0.55, null], "900 K": [0.59, 0.59, null, null]}, "seebeck_mass_in_electron_masses": {"300 K": [0.71, 0.7, 0.63, null], "600 K": [0.76, 0.76, 0.79, 0.95], "900 K": [0.85, 0.85, 0.87, 0.97]}, "highest_power_factor_over_relaxation_time_1e10_W_per_m_K2_s": {"300 K": null, "600 K": null, "900 K": null}, "doping_at_that_power_factor_per_cm3": {"300 K": null, "600 K": null, "900 K": null}, "seebeck_coefficient_at_that_power_factor_microvolt_per_K": {"300 K": null, "600 K": null, "900 K": null}, "overlap_of_these_bands_eV": 0.14}, "structure": {"cell": {"a": 10.271, "b": 4.272, "c": 10.99}, "sites": [["Ba", "4c", 0.2484, 0.25, 0.1752], ["Al", "4c", 0.0411, 0.25, 0.8833], ["Al", "4c", 0.1003, 0.25, 0.4528], ["Ge", "4c", 0.3527, 0.25, 0.4594], ["Ge", "4c", 0.4769, 0.25, 0.843]], "relaxed_in": "r²SCAN", "starting_structure": "a measured one from the Crystallography Open Database"}, "ground_state": {"method": "r²SCAN", "program": "dft", "energy_above_hull_meV_per_atom": 0, "magnetic_order": "none"}, "notes_on_the_results": {"notes": ["The undoped crystal's own electrons and holes change the coefficient by 10 μV/K or more up to 10²⁰ per cm³ at 300 K, up to 10²⁰ at 600 K and up to 10²⁰ at 900 K, and the second set's often at heavier doping and lower temperature too. Those values, of which some even have their sign reversed, hang on the overlap, and on giving electrons and holes the same relaxation time. r²SCAN can close a real gap. HSE06 gives these bands no gap.", "The bands have an overlap of 0.14 eV, against an overlap of 0.17 eV without spin–orbit coupling. A narrow gap or an overlap can change much with the method, and these results with it.", "Within 0.3 eV of their top, the valence bands have maxima at Γ (one valley) and at a point near k = (0, 0.1, 0) (2 valleys, 0.01 eV lower). Here k is in the reciprocal axes of the conventional cell. Valleys with a barrier of under 15 meV between them count as one. Where two bands cross, the interpolation can make the crossing look like a valley.", "The sums count the calculated bands' states within 1.2 eV of the band edges, with BoltzTraP2's limit on the Fermi function's argument (fd._FD_XMAX) set to 60. For the second set, our script finds the mean squared velocity at each energy in bins of 0.005 meV, on up to eight randomly shifted k-meshes.", "BoltzTraP2 interpolated the bands from 1,320 k-points that symmetry leaves distinct, and misses further points near the edges by about 1 meV. The crystal's lattice planes lie up to 11.0 Å apart, so each k-point near a band edge was put on a line of 16 across the zone, at right angles to those planes. As a check, the sums were repeated with lines of half as many, and with a Fourier series that is smoother from one line to the next, and on a coarser mesh of the interpolated bands, each time with other random shifts. That changes the given tables of Seebeck coefficients and conductivities by 5% or less, with a coefficient's size taken as at least 86 μV/K and at most 500. Any that it changes by over 5%, or doesn't give, is null, as is an axis's coefficient wherever its conductivity is. So is any mass or power factor that rests on one, or itself changes by over 10%, or whose best doping isn't settled.", "If the real crystal has a gap, even HSE06 may leave it too narrow or closed, since the structure was relaxed without one, which can move the bonds that set it.", "The undoped values hang on the overlap, and the coefficient above all on the assumption that electrons and holes have the same relaxation time.", "The remaining notes are on the crystal's structure and ground state.", "The ground state's bands, in r²SCAN, touch or overlap only slightly, and that functional can close a real gap."]}, "run_times": {"this_property": ["r²SCAN+SOC single point with band energies, 5 runs (20 atoms, 108 k-points): from 43 s (bands at 24 k-points) to 2.9 min (bands at 190 k-points) on 16 vCPUs (AMD EPYC), summing to 9.5 min.", "r²SCAN+SOC single point with band energies, 4 runs (20 atoms, 108 k-points): from 2.6 min to 5.8 min (both of those: bands at 199 k-points) on 16 vCPUs (Intel Xeon), summing to 18 min.", "BoltzTraP2, band interpolation and Boltzmann transport, 4 runs (20 atoms, 15 bands): from 22 s (950 irreducible k-points) to 40 s (1,320 irreducible k-points) on 4 vCPUs (AMD EPYC), summing to 1.9 min.", "BoltzTraP2, band interpolation and search for valleys (20 atoms, 15 bands, 529 irreducible k-points): 6 s on 4 vCPUs (AMD EPYC).", "Together these used 7.5 vCPU-hours."]}}